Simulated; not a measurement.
{"title": "Selective deposition: a molecule's loss from a full layer of Si(nPr)(OMe)₃ [trimethoxy(propyl)silane] on amorphous WO₃ with 4.1 OH per nm² (a model of tungsten's native oxide), by heat", "notation": "A star marks what is bound to the surface. Where an atom or a bond is called the face's, it may be the layer's.", "scope": "Only a few sorts of loss were searched, and “the by-product” is whatever leaves the layer. The molecule's going back as it came isn't among them. A step that takes a proton of the face's was tried only for a molecule with one nearby. No other isomer of what leaves was searched.", "series": [{"series": "Selective deposition: a molecule's loss from a layer of Si(nPr)(OMe)₃ [trimethoxy(propyl)silane] on each surface, by heat", "what_changes": "the surface"}, {"series": "Selective deposition: a molecule's loss from a layer of each inhibitor on amorphous WO₃ with 4.1 OH per nm² (a model of tungsten's native oxide), by heat", "what_changes": "the inhibitor"}], "method": {"slab": "The slab is a free film of fixed area, which a learned potential quenched from the melt, gave three split water molecules on top, and annealed. r²SCAN+rVV10 then relaxed it, and found no lower form in three anneals of 2 ps from 700 K. Its lower part is held, and its back is bare. It carries a layer of SiC₅H₁₃O₂ from Si(nPr)(OMe)₃, held by Si–O bonds, in place of some of the face's H (Si(nPr)(OMe)₃ + H* → SiC₅H₁₃O₂* + CH₄O), with 3 in the cell, or 2.0 per nm². Learned potentials proposed that packing, and it's full by our own criterion. For each sort of loss up to three molecules were tried, from the half that the potential finds better held (or the nearest pairs, for a disulfide), and the easiest is given. A weaker one may go sooner, and the last ones later. For this record DFT relaxed all but the 41 held atoms of the slab's 165 (W₂₄Si₃C₁₅H₄₂O₈₁), in a periodic cell of 13.00 by 13.00 Å at 120° (1.46 nm²) that is 32.5 Å high.", "dft": "Plane-wave PAW DFT, with a cutoff of 540 eV (around which the plane waves fade out), the Γ point alone, Gaussian smearing of 0.01 eV and a dipole correction. Each gas is one molecule in a box, at the same cutoff. Structures were converged on r²SCAN+rVV10's own forces, to 0.03 eV/Å unless a doubt says otherwise, by our optimiser, in which a learned potential only chooses the next point. Each energy is then a single point with a search for lower electronic states, magnetic ones included. The values in HSE06-D3(BJ), optB88-vdW, rev-vdW-DF2 and ωB97M-V are such single points on r²SCAN+rVV10's structures, and not those methods' own minima or saddles.", "search_for_reactions": "The sorts of reaction were chosen by rule, from the molecule's groups and the face's sites. Each was searched with the potential PET-MAD (PET-MAD-S 1.6, learned from r²SCAN without spin), with D3(BJ) added, from many conformers at a few sites of each kind, by climbing from half-made bonds and by driving them. DFT followed the likeliest paths of the likeliest sorts, going by their tops and by how firmly their products are held. A product is its own path's unless its outcome says otherwise, and a lower one may lie at another site. A saddle has a negative curvature in DFT, and was followed down on both sides. No barrier was searched for between the layer and a path's own start. A lower path, or another reaction altogether, may exist.", "warnings": "The optimiser's points go through the program's interface for dynamics, which can warn of a trajectory's energy whenever the search jumps to an unrelated structure. A real change of electronic state at a given structure shows against its single point, and is then listed as a doubt.", "states": "All of these are r²SCAN+rVV10's, unless a key names another method. An atom's number is its place in the cell, and a bonded neighbour is any atom within about 1.3 times the sum of the covalent radii, which at a saddle can be a mere contact. Energies count from the surface before the step, with any arriving gas far away. An imaginary wavenumber is from DFT's curvature along a direction that the optimiser's model gave, so its size is a lower limit. A slab's gap and edges are those of the whole thin slab at its k-points, surface states and underside included, so they aren't the material's own. Where a molecule has no bound empty level, its LUMO is a state of its box. The dipole is the whole cell's, and is positive where its positive end is on top. Lists of vibrations hold the other atoms still, and so can give a smaller imaginary one. Positions are those of the molecule and the atoms that hold it, with the vacuum along +z."}, "known_errors": ["This method's transition states missed our check against measurements: r²SCAN+rVV10 put 18 of 19, mostly of small molecules on silicon and metals, lower against the gas than experiments do, and was off by 0.38 eV on average (76% of their mean size, or 3.7 decades in a rate at 250 °C), and rev-vdW-DF2 by 0.30 eV (59%). A second check judged r²SCAN+rVV10's mean errors by pass marks that we fixed beforehand. Its measurements are mostly of small molecules, and its desorptions mostly of weakly bound ones, near 200 K. The 55 free-energy barriers to desorption from metals were 22% off, mostly too high, which passes, but is no better than guessing one value for all (rev-vdW-DF2 was 30% off, mostly too low, and misses). Without Au and Ag r²SCAN+rVV10's error is 32%, which would miss. The 31 on bare oxides and graphite were 18% off, which passes (rev-vdW-DF2 was 29% off, and misses). The 20 prefactors of desorption were 1.5 decades off, mostly too high, which only just passes, but is no better than guessing one value for all. The 16 free-energy barriers to a first reaction on metals were 26% off, mostly too low, which misses (rev-vdW-DF2 was 26% off, mostly too low, and misses). The 14 free-energy barriers to a layer's decomposition on metals were 51% off, mostly too high, which misses, and is no better than guessing one value for all (rev-vdW-DF2 was 50% off, and misses). The worst was four times too high, in a perfect layer that left its fragments no free site, and 3 more layers gave no value. The 10 chances that a precursor reacts at a collision were 4.2 decades off, too high in 8, which misses, and is no better than guessing one value for all (rev-vdW-DF2 was 4.0 decades off, too high in 8, and misses). About half of those references are our estimates from the dose that saturates a face, whereas the calculation is for its best site. The 12 chances that H₂ or CH₄ reacts at a collision with a metal were 1.6 decades off, too high in 12, which passes (rev-vdW-DF2 was 1.0 decades off, too high in 10, and passes). The 43 full layers' densities were 27% off, which misses. On metals the outcome was right for 42 of 43 molecules that react on heating, and 18 of 27 that leave whole, which misses. Another 5 of its slowest cases hadn't ended. No rate was checked for a precursor of Mo, Ru or Hf, on a native oxide, or for any precursor on a layer.", "Outside the rates, energies are electronic ones, extrapolated to no smearing, with no zero-point, thermal or entropy terms and no spin–orbit coupling. They hold for this slab and coverage, and the slab's size wasn't varied for this case.", "The layer is one small, perfect patch, and its neighbours' rearranging adds noise to every energy. A molecule beside a gap, a step or an earlier loss may go much sooner. One that has made further bonds to the face or to its neighbours, which this layer leaves out, may go much later.", "These are calculated steps on ideal slabs, and no forecast of whether or where a film grows, even where the methods agree. A rule that we built on such steps called 22 of 50 published cases of selective deposition rightly (44%), where always saying “no selectivity” gets 25."], "doubts": ["This is one patch of 1.5 nm² of one glass, whose sites differ from each other and from other patches'. All of its W is W(VI), where a real native oxide has lower oxides and the metal beneath it, which can take or give electrons.", "Some of these results are doubtful; see the notes after them."], "reactions": [{"sort": "leaving with a proton of the face's", "equation": "C₅H₁₃O₃Si* + H* → C₅H₁₄O₃Si", "reacting_bonds": {"where_the_path's_search_began": "with the proton of an OH bonded to one W, for the first molecule that was tried", "bonds_to_form": ["H98–O56"], "bonds_to_break": ["O4–H98"], "bonds_free_to_break_or_stay": ["O56–W73"]}, "outcome": "One saddle was found on the path.", "doubts": ["Some of these results are doubtful; see the notes after them."], "reference": "Its energies count from another form of the surface, 0.03 eV below the prepared one in r²SCAN+rVV10.", "values": [{"quantity": "energy of the highest saddle, from the surface before it", "eV": {"r²SCAN+rVV10": 2.0, "HSE06-D3(BJ)": 1.9, "optB88-vdW": 1.87, "rev-vdW-DF2": 1.82, "ωB97M-V": 2.14}, "agreement": "The slab's 5 methods with dispersion agree on the sign, and span 0.32 eV, or 16% of r²SCAN+rVV10's value."}, {"quantity": "reaction energy with all the products on the surface, from the surface before it", "eV": {"r²SCAN+rVV10": 0.68, "HSE06-D3(BJ)": 0.47, "optB88-vdW": 0.63, "rev-vdW-DF2": 0.6, "ωB97M-V": 0.78}, "agreement": "The slab's 5 methods with dispersion agree on the sign, and span 0.31 eV, or 46% of r²SCAN+rVV10's value."}, {"quantity": "reaction energy with the by-product in the gas, from the surface before it", "eV": {"r²SCAN+rVV10": 2.54, "HSE06-D3(BJ)": 2.22, "optB88-vdW": 2.65, "rev-vdW-DF2": 2.21, "ωB97M-V": 2.7}, "agreement": "The slab's 5 methods with dispersion agree on the sign, and span 0.49 eV, or 19% of r²SCAN+rVV10's value."}, {"quantity": "desorption energy of the by-product, which includes the surface's relaxation afterwards, with no barrier searched for", "eV": {"r²SCAN+rVV10": 1.86, "HSE06-D3(BJ)": 1.74, "optB88-vdW": 2.01, "rev-vdW-DF2": 1.61, "ωB97M-V": 1.92}, "agreement": "The slab's 5 methods with dispersion agree on the sign, and span 0.40 eV, or 22% of r²SCAN+rVV10's value."}], "notes": ["HSE06-D3(BJ)'s values are less sure, since the program warned of the surface before the step, the saddle, the path's end and the surface after the step (dispersion reference change)."], "states": [{"state": "the path's start", "is": "a minimum", "energy_eV": 0.0, "lengths_Å": {"H98–O56": 3.45, "O4–H98": 0.97, "O56–W73": 1.87}}, {"state": "the saddle", "is": "a saddle", "energy_eV": 2.0, "lengths_Å": {"H98–O56": 1.26, "O4–H98": 1.26, "O56–W73": 2.17}, "angles_deg": {"O4–H98–O56": 177, "W73–O56–H98": 104}, "imaginary_wavenumber_per_cm": 1229, "bonded_neighbours_Å": {"O4": "W5 1.80", "O56": "H98 1.26, Si103 1.65, W73 2.17", "W73": "O38 1.76, O90 1.83, O8 1.83, O79 1.98, O7 2.09, O56 2.17", "H98": "O56 1.26"}, "bader_charges_e": {"O4": -1.03, "O56": -1.45, "W73": 3.12, "H98": 0.65}, "gap_eV": {"r²SCAN+rVV10": 2.04, "HSE06-D3(BJ)": 3.09}, "dipole_e_Å": 1.16}, {"state": "the path's end", "is": "a minimum", "energy_eV": 0.68, "lengths_Å": {"H98–O56": 1.01, "O4–H98": 5.19, "O56–W73": 2.17}, "bonded_neighbours_Å": {"O4": "W5 1.73", "O56": "H98 1.01, Si103 1.71, W73 2.17", "W73": "O38 1.78, O8 1.83, O90 1.84, O7 1.92, O79 2.00, O56 2.17", "H98": "O56 1.01"}, "bader_charges_e": {"O4": -0.92, "O56": -1.44, "W73": 3.17, "H98": 0.66}, "gap_eV": {"r²SCAN+rVV10": 1.95, "HSE06-D3(BJ)": 2.98}, "dipole_e_Å": 1.06}, {"state": "the surface after the step", "is": "a minimum", "bonded_neighbours_Å": {"O4": "W5 1.73", "W73": "O38 1.78, O8 1.79, O90 1.79, O7 1.94, O79 1.96"}, "bader_charges_e": {"O4": -0.92, "W73": 3.09}, "gap_eV": {"r²SCAN+rVV10": 1.82, "HSE06-D3(BJ)": 2.84}, "band_edges_from_the_vacuum_eV": {"r²SCAN+rVV10": {"highest_filled": -6.62, "lowest_empty": -4.8}, "HSE06-D3(BJ)": {"highest_filled": -7.43, "lowest_empty": -4.59}}, "dipole_e_Å": 0.88, "other_bonds_since_the_reactants": "W29–O162 formed"}, {"state": "the leaving gas", "is": "a molecule of SiC₅H₁₄O₃", "lengths_Å": {"H98–O56": 0.96}, "bonded_neighbours_Å": {"O56": "H98 0.96, Si103 1.64", "H98": "O56 0.96"}, "bader_charges_e": {"O56": -1.43, "H98": 0.6}, "homo_lumo_gap_eV": {"r²SCAN+rVV10": 6.59, "HSE06-D3(BJ)": 7.06}}], "vibrations_at_its_top": {"method": "r²SCAN+rVV10, harmonic, with imaginary wavenumbers written as negative", "moving_atoms": "C5H15O4Si", "zero_point_energy_less_the_reactants_eV": -0.12, "wavenumbers_per_cm": [3262, 3138, 3095, 3094, 3087, 3076, 3073, 3047, 3038, 3017, 3008, 3004, 3001, 2996, 1505, 1498, 1493, 1491, 1487, 1485, 1484, 1478, 1474, 1448, 1422, 1401, 1357, 1325, 1248, 1222, 1210, 1201, 1192, 1185, 1174, 1099, 1088, 1078, 1043, 1028, 1016, 912, 895, 852, 825, 814, 797, 751, 703, 631, 514, 477, 403, 386, 330, 325, 278, 263, 247, 219, 203, 199, 168, 163, 153, 140, 130, 117, 103, 99, 77, 71, 59, 43, -1222]}, "positions_Å": {"the saddle": "O4 -0.82 7.10 14.79; W5 -0.73 8.10 13.29; O7 -0.56 4.05 14.27; O8 -3.37 5.49 14.41; O38 -4.14 2.94 14.65; O56 -1.72 5.13 16.07; W73 -2.62 3.83 14.58; O79 -1.91 2.17 15.40; O90 -2.46 3.67 12.77; H98 -1.28 6.10 15.40; Si103 -1.51 5.40 17.68; C104 -2.73 5.99 20.82; C105 -2.72 7.06 19.74; C106 -2.83 6.51 18.31; H107 -3.62 5.36 20.72; H108 -1.87 5.33 20.75; H109 -2.74 6.43 21.82; H110 -3.55 7.75 19.91; H111 -1.81 7.67 19.83; H112 -3.78 5.97 18.19; H113 -2.89 7.35 17.60; C114 0.72 6.59 18.75; O115 0.01 6.08 17.62; H116 0.68 7.68 18.74; H117 0.30 6.21 19.69; H118 1.76 6.27 18.67; C119 -0.25 3.24 18.66; O120 -1.44 4.02 18.54; H121 -0.51 2.33 19.19; H122 0.16 2.97 17.69; H123 0.51 3.79 19.23", "the surface after the step": "O4 -0.41 7.26 14.76; W5 -0.68 8.16 13.30; O7 -0.96 4.07 14.84; O8 -3.32 5.31 14.67; O38 -4.38 2.79 14.41; W73 -2.80 3.61 14.44; O79 -2.21 2.02 15.43; O90 -2.39 3.53 12.70"}, "notes_on_the_results": {"doubts": ["By the surface after the step, W29–O162 formed too. The energies include that."]}}, {"sort": "loss of its tail with a proton of the face's", "equation": "C₅H₁₃O₂Si* + H* → C₃H₈ + C₂H₆O₂Si*", "reacting_bonds": {"where_the_path's_search_began": "with the proton of an OH bonded to two W, for the first molecule that was tried", "bonds_to_form": ["H101–C106"], "bonds_to_break": ["Si103–C106", "O100–H101"], "pairs_that_the_search_drew_together": ["Si103–O100"]}, "outcome": "One saddle was found on the path. DFT relaxed another start at this site to a minimum with the by-product still adsorbed, and that gives the products on the surface. This path wasn't joined to it. The by-product was then taken away and the rest relaxed by DFT, with no saddle for its leaving searched for.", "doubts": ["Some of these results are doubtful; see the notes after them."], "values": [{"quantity": "energy of the highest saddle, from the surface before it", "eV": {"r²SCAN+rVV10": 2.12, "HSE06-D3(BJ)": 2.29, "optB88-vdW": 2.1, "rev-vdW-DF2": 2.06, "ωB97M-V": 2.32}, "agreement": "The slab's 5 methods with dispersion agree on the sign, and span 0.26 eV, or 12% of r²SCAN+rVV10's value."}, {"quantity": "reaction energy with all the products on the surface, from the surface before it", "eV": {"r²SCAN+rVV10": 0.23, "HSE06-D3(BJ)": 0.31, "optB88-vdW": 0.25, "rev-vdW-DF2": 0.24, "ωB97M-V": 0.28}, "agreement": "The slab's 5 methods with dispersion agree on the sign, and span 0.08 eV, or 35% of r²SCAN+rVV10's value."}, {"quantity": "reaction energy with the by-product in the gas, from the surface before it", "eV": {"r²SCAN+rVV10": 0.46, "HSE06-D3(BJ)": 0.57, "optB88-vdW": 0.58, "rev-vdW-DF2": 0.45, "ωB97M-V": 0.54}, "agreement": "The slab's 5 methods with dispersion agree on the sign, and span 0.13 eV, or 28% of r²SCAN+rVV10's value."}, {"quantity": "desorption energy of the by-product, which includes the surface's relaxation afterwards, with no barrier searched for", "eV": {"r²SCAN+rVV10": 0.23, "HSE06-D3(BJ)": 0.26, "optB88-vdW": 0.33, "rev-vdW-DF2": 0.21, "ωB97M-V": 0.26}, "agreement": "The slab's 5 methods with dispersion agree on the sign, and span 0.12 eV, or 52% of r²SCAN+rVV10's value."}], "notes": ["Where two minima follow each other on the path, the saddle between them wasn't located. They can differ in conformation or in bonding.", "HSE06-D3(BJ)'s values are less sure, since the program warned of the surface before the step, the saddle, the path's end, the surface after the step, the products together on the surface and the product without its by-product (dispersion reference change)."], "states": [{"state": "the saddle", "is": "a saddle", "energy_eV": 2.12, "lengths_Å": {"H101–C106": 1.23, "Si103–C106": 2.04, "O100–H101": 1.52, "Si103–O100": 3.48}, "angles_deg": {"Si103–C106–H101": 81, "O100–H101–C106": 154}, "imaginary_wavenumber_per_cm": 698, "bonded_neighbours_Å": {"O100": "W25 1.96, W57 2.07", "H101": "C106 1.23", "Si103": "O115 1.59, O56 1.60, O120 1.61, C106 2.04", "C106": "H113 1.11, H112 1.11, H101 1.23, C105 1.53, Si103 2.04"}, "bader_charges_e": {"O100": -1.18, "H101": 0.38, "Si103": 3.24, "C106": -0.77}, "gap_eV": {"r²SCAN+rVV10": 2.16, "HSE06-D3(BJ)": 3.21}, "dipole_e_Å": 1.44}, {"state": "the products together on the surface", "bonded_neighbours_Å": {"O100": "W25 1.95, W57 1.98", "H101": "C106 1.09", "Si103": "O120 1.60, O115 1.60, O56 1.64, O7 1.70", "C106": "H101 1.09, H112 1.09, H113 1.09, C105 1.52"}, "bader_charges_e": {"O100": -1.15, "H101": -0.02, "Si103": 3.31, "C106": 0.04}, "gap_eV": {"r²SCAN+rVV10": 1.99, "HSE06-D3(BJ)": 3.0}, "dipole_e_Å": 0.96}, {"state": "the product without its by-product", "bonded_neighbours_Å": {"O100": "W25 1.95, W57 1.98", "Si103": "O120 1.60, O115 1.60, O56 1.64, O7 1.70"}, "bader_charges_e": {"O100": -1.15, "Si103": 3.31}, "gap_eV": {"r²SCAN+rVV10": 1.98, "HSE06-D3(BJ)": 2.99}, "dipole_e_Å": 0.96}], "notes_on_the_results": {"doubts": ["The path's start lies 0.45 eV above the surface before the step. No path up to it was converged, so a higher saddle may lie there.", "Another proposed path, which might be lower, came to nothing in DFT. The path has a hump, at which no saddle was found.", "The relaxation of the surface after the step ran out of steps, with a largest force of 0.05 eV/Å."]}}], "rates": {"about": "Rates are by transition-state theory, from each named method's energies on r²SCAN+rVV10's structures, with a value for each temperature. The spread is the range of the methods' logarithms. rev-vdW-DF2 and optB88-vdW are close kin, so their agreement shows little. Gases are ideal, with their translation, rigid rotation, symmetry number and spin. Calculated vibrations are r²SCAN+rVV10's harmonic ones, of the whole molecule and of the surface's light atoms that it engages. A small imaginary one counts as real, and any under 50 cm⁻¹ is raised to that. Every site is taken to cover 0.2 nm², to match the calculated one, to ignore its neighbours and to trap each molecule that strikes it while it's empty. Desorption follows from that by detailed balance. “At once” marks a constant over kT/h, about 10¹³ s⁻¹, where this theory fails and no spread is given. A reaction's rate is how fast an unreacted site is converted for good, if that were its only reaction. A layer's group that leaves as a molecule counts as lost only once it's in the gas. Tunnelling, other conformers and a weakly bound molecule's free gliding are left out, so the spread isn't the whole error. These are single steps on an ideal face, and not rates of growth.", "celsius": [150, 250, 350, 450], "reactions": [{"equation": "C₅H₁₃O₃Si* + H* → C₅H₁₄O₃Si", "vibrations": "calculated", "over_its_transition_state": {"log10_prefactor_per_second_at_250_C": 12.7, "arrhenius_activation_energy_eV_at_250_C": {"r²SCAN+rVV10": 1.89, "rev-vdW-DF2": 1.71, "optB88-vdW": 1.75, "HSE06-D3(BJ)": 1.78, "ωB97M-V": 2.03}, "log10_rate_constant_per_second": {"r²SCAN+rVV10": [-9.8, -5.5, -2.6, -0.4], "rev-vdW-DF2": [-7.6, -3.7, -1.1, 0.8], "optB88-vdW": [-8.2, -4.2, -1.5, 0.5], "HSE06-D3(BJ)": [-8.5, -4.5, -1.7, 0.3], "ωB97M-V": [-11.5, -6.9, -3.7, -1.4], "spread": [3.9, 3.2, 2.6, 2.2]}}, "log10_reverse_rate_constant_per_second": {"r²SCAN+rVV10": [-1.3, 1.4, 3.3, 4.6], "rev-vdW-DF2": [-0.2, 2.4, 4.1, 5.3], "optB88-vdW": [-0.3, 2.2, 4.0, 5.2], "HSE06-D3(BJ)": [-2.6, 0.4, 2.4, 3.9], "ωB97M-V": [-1.9, 1.0, 2.9, 4.3], "spread": [2.4, 2.0, 1.7, 1.4]}, "desorption_of_its_by_product": {"log10_prefactor_per_second_at_250_C": 20.5, "arrhenius_activation_energy_eV_at_250_C": {"r²SCAN+rVV10": 1.76, "rev-vdW-DF2": 1.51, "optB88-vdW": 1.91, "HSE06-D3(BJ)": 1.64, "ωB97M-V": 1.82}, "log10_rate_constant_per_second": {"r²SCAN+rVV10": [-0.5, 3.5, 6.2, 8.2], "rev-vdW-DF2": [2.4, 5.9, 8.2, 9.9], "optB88-vdW": [-2.3, 2.0, 5.0, 7.1], "HSE06-D3(BJ)": [0.9, 4.6, 7.2, 9.0], "ωB97M-V": [-1.2, 2.9, 5.7, 7.7], "spread": [4.7, 3.9, 3.2, 2.8]}}, "log10_rate_per_site_per_second_if_it_were_the_only_reaction": {"r²SCAN+rVV10": [-9.8, -5.5, -2.6, -0.4], "rev-vdW-DF2": [-7.6, -3.7, -1.1, 0.8], "optB88-vdW": [-10.2, -4.6, -1.5, 0.5], "HSE06-D3(BJ)": [-8.5, -4.5, -1.7, 0.3], "ωB97M-V": [-11.6, -6.9, -3.7, -1.4], "spread": [4.0, 3.2, 2.6, 2.2]}}, {"equation": "C₅H₁₃O₂Si* + H* → C₃H₈ + C₂H₆O₂Si*", "vibrations": "calculated", "over_its_transition_state": {"log10_prefactor_per_second_at_250_C": 12.2, "log10_rate_constant_per_second": {"r²SCAN+rVV10": [-11.5, -7.0, -3.9, -1.7], "rev-vdW-DF2": [-10.8, -6.4, -3.4, -1.2], "optB88-vdW": [-11.2, -6.7, -3.7, -1.5], "HSE06-D3(BJ)": [-13.5, -8.6, -5.2, -2.8], "ωB97M-V": [-13.9, -8.9, -5.5, -3.0], "spread": [3.1, 2.5, 2.1, 1.8]}}, "log10_rate_per_site_per_second_if_it_were_the_only_reaction": {"r²SCAN+rVV10": [-11.5, -7.0, -3.9, -1.7], "rev-vdW-DF2": [-10.8, -6.4, -3.4, -1.2], "optB88-vdW": [-11.2, -6.7, -3.7, -1.5], "HSE06-D3(BJ)": [-13.5, -8.6, -5.2, -2.8], "ωB97M-V": [-13.9, -8.9, -5.5, -3.0], "spread": [3.1, 2.5, 2.1, 1.8]}}]}, "notes_on_the_results": {"doubts": ["The layer is crowded, in that its weakest molecule gains 0.3 eV less than a lone one in r²SCAN+rVV10. Any one molecule's loss can relieve that, so a fast loss may only thin the layer.", "D3's coefficients for W switch near these structures, by a step of about 0.13 eV for each such atom, so HSE06-D3(BJ)'s values are less sure."]}, "run_times": ["r²SCAN+rVV10 relaxation, with the learned potential PET-MAD choosing the steps, 7 runs (142 to 165 atoms): 257 to 4,694 s each on 16 vCPUs (AMD EPYC, Intel Xeon).", "r²SCAN+rVV10 single point, with a search for lower electronic states, 16 runs (142 to 165 atoms): 123 to 691 s each on 16 vCPUs (AMD EPYC, Intel Xeon).", "search for the step's paths with the learned potential PET-MAD and D3(BJ), 2 runs (165 atoms): 3,188 to 8,898 s each on 32 vCPUs (AMD EPYC, Intel Xeon).", "r²SCAN+rVV10 search for saddles and their ends in the DFT code, with the learned potential PET-MAD choosing the steps, 2 runs (165 atoms): 5,252 to 11,420 s each on 16 vCPUs (AMD EPYC, Intel Xeon).", "r²SCAN+rVV10 relaxation of a molecule in the DFT code, with the learned potential PET-MAD choosing the steps, 2 runs (11 to 23 atoms): 59 to 109 s each on 8 vCPUs (AMD EPYC, Intel Xeon).", "r²SCAN+rVV10 single point of a molecule in the DFT code, with a search for lower electronic states, 2 runs (11 to 23 atoms): 104 to 149 s each on 8 vCPUs (AMD EPYC, Intel Xeon).", "rev-vdW-DF2 single point of a molecule in the DFT code, with a search for lower electronic states, 2 runs (11 to 23 atoms): 41 to 68 s each on 8 vCPUs (AMD EPYC, Intel Xeon).", "optB88-vdW single point of a molecule in the DFT code, with a search for lower electronic states, 2 runs (11 to 23 atoms): 23 to 43 s each on 8 vCPUs (AMD EPYC, Intel Xeon).", "HSE06-D3(BJ) single point of a molecule in the DFT code, with a search for lower electronic states (23 atoms): 110 s on 16 vCPUs (Intel Xeon).", "ωB97M-V single point of a molecule in the DFT code, with a search for lower electronic states (23 atoms): 88 s on 16 vCPUs (Intel Xeon).", "rev-vdW-DF2 single point, with a search for lower electronic states, 4 runs (154 to 165 atoms): 59 to 80 s each on 16 vCPUs (AMD EPYC).", "optB88-vdW single point, with a search for lower electronic states, 4 runs (154 to 165 atoms): 66 to 224 s each on 16 vCPUs (AMD EPYC, Intel Xeon).", "HSE06-D3(BJ) single point, with a search for lower electronic states, 4 runs (154 to 165 atoms): 410 to 1,557 s each on 16 vCPUs (AMD EPYC, Intel Xeon).", "ωB97M-V single point, with a search for lower electronic states, 3 runs (165 atoms): 2,256 to 3,427 s each on 16 vCPUs (AMD EPYC).", "rev-vdW-DF2 single points on 3 structures in the DFT code, with a search for lower electronic states, 2 runs (165 atoms): 185 to 479 s each on 16 vCPUs (AMD EPYC).", "optB88-vdW single points on 3 structures in the DFT code, with a search for lower electronic states, 2 runs (165 atoms): 173 to 423 s each on 16 vCPUs (AMD EPYC, Intel Xeon).", "HSE06-D3(BJ) single points on 3 structures in the DFT code, with a search for lower electronic states, 2 runs (165 atoms): 1,578 to 2,690 s each on 16 vCPUs (AMD EPYC, Intel Xeon).", "ωB97M-V single points on 3 structures in the DFT code, with a search for lower electronic states, 2 runs (165 atoms): 7,220 to 13,935 s each on 16 vCPUs (AMD EPYC).", "HSE06-D3(BJ) single point of a molecule in the DFT code, with a search for lower electronic states (11 atoms): 76 s on 8 vCPUs (Intel Xeon).", "ωB97M-V single point of a molecule in the DFT code, with a search for lower electronic states (11 atoms): 187 s on 8 vCPUs (Intel Xeon).", "r²SCAN+rVV10 force constants by finite differences in the DFT code, 18 runs (142 to 165 atoms): 306 to 3,662 s each on 16 vCPUs (AMD EPYC, Intel Xeon).", "r²SCAN+rVV10 force constants by finite differences in the DFT code, 2 runs (11 to 23 atoms): 200 to 2,126 s each on 8 vCPUs (AMD EPYC, Intel Xeon).", "a run of the DFT code that needed more memory (154 atoms): 2,534 s on 16 vCPUs (Intel Xeon).", "ωB97M-V single point, with a search for lower electronic states (154 atoms): 1,672 s on 32 vCPUs (Intel Xeon)."]}